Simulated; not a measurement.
{"formula": "CsK2I3", "space_group": "Immm", "property": "spin–orbit splittings at the band edges", "method": {"name": "r²SCAN with spin–orbit coupling", "program": "dft", "known_error": "In our tests on 11 semiconductors with no atom heavier than tellurium, r²SCAN's split-off energies were typically 5% under the measured ones (in Carrier and Wei, arXiv:cond-mat/0403409), while its gaps are usually too narrow, and its spin splittings have had only one test against measurement (Sakano et al., arXiv:1205.3005)."}, "notes": ["The bands, and so the gap, were made self-consistent with spin–orbit coupling, with no atom moved.", "The crystal has an inversion, which with time reversal keeps every level twofold, so no band's spins are split.", "The remaining notes are on the crystal's structure and ground state.", "The gap of a halide in r²SCAN+rVV10 is typically 25 to 35% too narrow, by our tests.", "With spin–orbit coupling a gap in r²SCAN+rVV10 is usually too narrow, so it needn't be nearer the real one than the gap without."], "caution": "The crystal's structure or ground state is in some doubt; see the notes after the results.", "structure": {"cell": {"a": 5.073, "b": 7.312, "c": 15.422}, "sites": [["Cs", "2a", 0, 0, 0], ["K", "4i", 0, 0, 0.3359], ["I", "2d", 0.5, 0, 0.5], ["I", "4j", 0.5, 0, 0.1815]], "relaxed_in": "r²SCAN+rVV10", "starting_structure": "a calculated one from the Alexandria database"}, "values": {"r²SCAN_gap_without_the_coupling_eV": 4.52, "r²SCAN_gap_with_the_coupling_eV": 4.22, "valence_top_at": "Γ", "conduction_bottom_at": "Γ", "valence_spin_splitting_meV": 0, "valence_spin_splitting_coefficient_α_eV_Å": 0, "conduction_spin_splitting_meV": 0, "conduction_spin_splitting_coefficient_α_eV_Å": 0}, "ground_state": {"method": "r²SCAN+rVV10", "program": "dft", "energy_above_hull_meV_per_atom": 30, "magnetic_order": "none"}, "notes_on_the_results": {"notes": ["Without the coupling, the valence edge at Γ has three levels within 48 meV. With it, the second pair of levels there lies 20 meV lower than the first, and the third 419 meV lower. The closest fit to one threefold level has a split-off energy of 408 meV. That doesn't count as a value, since without the coupling another level lies 342 meV lower, and the coupling here may be strong enough to mingle the two.", "Without the coupling, the conduction edge isn't a threefold level that lies clear of the other bands, so it gets no split-off energy.", "The remaining notes are on the crystal's structure and ground state.", "Another structure of this formula, one from OQMD in space group P-3m1, lies 10 meV per atom below the crystal."]}, "run_times": {"this_property": ["r²SCAN single point, 2 runs (6 atoms): 9 s (48 k-points) and 11 s (135 k-points) on 4 vCPUs (Intel Xeon).", "r²SCAN single point with band energies, 2 runs (6 atoms, 48 k-points): 6 s (bands at 4 k-points) and 13 s (bands at 42 k-points) on 4 vCPUs (Intel Xeon).", "r²SCAN+SOC single point with band energies (6 atoms, 48 k-points, with a search for the band edges over many further k-points): 19 s on 16 vCPUs (Intel Xeon).", "Together these used 7.7 vCPU-minutes."]}}